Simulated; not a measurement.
{"formula": "AuSb2As", "space_group": "Cm", "property": "optical response and colour of a metal", "method": {"name": "r²SCAN", "program": "dft", "known_error": "In our tests on 21 metals, its reflectance near 633 nm missed the measured one by 4 percentage points in the median, but by 19 to 28 in copper, TiN and AuAl₂, and in an earlier test by 38 in VN."}, "notes": ["The spectrum is that of independent particles, without local fields or spin–orbit coupling. The free electrons' damping isn't calculated, but taken as 0.1 eV. The transitions between bands are smeared by 0.1 eV, and their lifetimes, which would smooth peaks and dips, are left out.", "A reflectance is a flat surface's at normal incidence, and the colour is that of its mirror reflection in daylight. They and ε are means over polarisations. The film is free-standing and has that mean ε, and the sunlight is AM1.5G. The sphere is far smaller than the wavelength, and a value for a range is a mean over photon energy.", "r²SCAN puts the filled d bands of Au too high, so any transitions from them begin too low, in a true metal by some tenths of an eV.", "The lowest plasmon is taken as the first energy at which ε₁ rises through zero with an ε₂ under 2, or under 5 if that zero is sharp. The strongest peak of energy loss can lie far higher. Over 8 eV ε₁ often grazes zero, so the plasmon can be many eV wide, and another zero could have counted. Its energy hasn't been tested against measurement."], "structure": {"cell": {"a": 12.119, "b": 3.927, "c": 4.297, "beta": 109.66}, "sites": [["Au", "2a", 0, 0, 0], ["Sb", "2a", 0.2419, 0, 0.1929], ["Sb", "2a", 0.5073, 0, 0.5084], ["As", "2a", 0.769, 0, 0.8017]], "relaxed_in": "r²SCAN", "starting_structure": "a calculated one from the Alexandria database"}, "values": {"unscreened_plasma_energy_of_free_electrons_eV": 7.23, "least_unscreened_plasma_energy_over_polarisations_eV": 6.09, "polarisation_of_plasmon_and_onset": "in the direction in which the crystal conducts best", "lowest_plasmon_eV": 15.96, "interband_onset_eV": null, "reflectance_percent": {"450 nm": 77, "550 nm": 76, "633 nm": 72, "650 nm": 72}, "permittivity_at_633_nm": {"ε1": -14, "ε2": 32}, "interband_ε2": {"0.5 eV": 46, "0.75 eV": 65, "1 eV": 50, "1.25 eV": 42, "1.5 eV": 38, "2 eV": 32, "3 eV": 12, "5 eV": 4.2}, "plasmonic_quality_−ε1/ε2_at_633_nm": 0.45, "colour_CIELAB": {"L*": 90, "a*": -2, "b*": -1, "C*": 2}, "sunlight_absorbed_by_an_opaque_piece_percent": 25, "daylight_through_a_10_nm_film_percent": 12, "width_of_hyperbolic_range_eV": 0.0, "absorption_of_a_small_sphere_in_water_um2_per_um3": {"400 to 700 nm": 7.5, "700 to 1350 nm": 2.8}, "mean_interband_ε2_from_800_to_2500_nm": 50}, "ground_state": {"method": "r²SCAN", "program": "dft", "energy_above_hull_meV_per_atom": 49, "magnetic_order": "none"}, "notes_on_the_results": {"notes": ["The free electrons' plasma energy is 7.23 eV (8.5 nearly perpendicular to the bc plane, 6.8 along b and 6.1 at 6° from c). The plasmon is given for light polarised in the direction in which the crystal conducts best. With the transitions between bands, the lowest plasmon lies at 15.96 eV, where that polarisation's ε₁ rises through zero and ε₂, with the free electrons' part, is 0.61.", "Up to 8 eV, the mean ε₂ of the transitions between bands has a local peak of 65 at 0.8 eV. For light polarised in the direction in which the crystal conducts best, the ε₂ of the transitions between bands is already over 1 at 0.3 eV, the lowest energy that is looked at, so no onset is given. A clear window, in which it stays under 1 just above the plasmon, is looked for only where the plasmon lies under 5 eV.", "At 633 nm, by axis, ε is −34 + 20i perpendicular to the bc plane, −15 + 37i along b and 5.2 + 39i along c. Depending on the polarisation, the reflectance runs from 62 to 85%, a contrast of 23 points.", "The absorption of a small sphere of it in water has no strong, clear peak between 0.5 and 5 eV, but rises to 127 μm² per μm³ by 5 eV. The sphere's plasmon needs ε₁ near −3.5 and a small ε₂.", "From 1.29 eV to 2.10 eV, ε₁ is negative for one polarisation and positive for another. But to count as hyperbolic it has to be larger in size than ε₂ in both, and no such range is 0.05 eV wide. Within that stretch it comes nearest at 1.88 eV, where ε is −36 + 22i perpendicular to the bc plane and 5.8 + 36i along c.", "The remaining notes are on the crystal's structure and ground state.", "Another structure of this formula, one from Alexandria in space group Pmm2, lies 8 meV per atom below the crystal."]}, "run_times": {"this_property": ["r²SCAN single point with independent-particle optics (4 atoms, 648 k-points, 324-point k-mesh for the optics, 62 bands, k·p interpolation between the k-points): 83 s on 4 vCPUs (Intel Xeon)."]}}